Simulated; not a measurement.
{"formula": "HfRh3", "space_group": "Pm-3m", "property": "sound speeds, the Debye temperature, and rough estimates of the thermal conductivity", "method": {"name": "Christoffel's equation for sound, starting from the crystal as relaxed in r²SCAN+rVV10", "program": "dft", "run_in": "r²SCAN+rVV10", "by_quantity": ["Debye temperature, longitudinal speed of sound, transverse speed of sound: r²SCAN+rVV10, from the elastic constants"], "in_general": "The elastic constants, from strained cells in the ground state's own method, give the speeds and the Debye temperature. Cahill's model gives the conductivity of a glass, and Slack's formula a rough one for the crystal, with no scattering calculated and the anharmonicity guessed from Poisson's ratio. In our test on 51 measured crystals, with r²SCAN's elastic constants, Slack's was typically off by a factor of 2.6, either way. The ground state's own program gives the stresses. Our own scripts fit the elastic constants to them, and apply the published formulas."}, "values": {"longitudinal_sound_speed_of_a_polycrystal_in_km/s": 5.57, "shear_sound_speed_of_a_polycrystal_in_km/s": 3.1, "Debye_mean_of_the_sound_speeds_in_km/s": 3.42, "highest_sound_speed_in_any_direction_in_km/s": 5.89, "lowest_sound_speed_in_any_direction_in_km/s": 2.56, "acoustic_impedance_of_a_polycrystal_in_MRayl": 75.8, "Debye_temperature_from_the_elastic_constants_in_K": 415, "least_lattice_thermal_conductivity_at_300_K_by_Cahill's_model_in_W/(m_K)": 0.96, "lattice_thermal_conductivity_at_300_K_by_Slack's_formula_in_W/(m_K)": null}, "structure": {"cell": {"a": 3.902}, "sites": [["Hf", "1a", 0, 0, 0], ["Rh", "3c", 0, 0.5, 0.5]], "relaxed_in": "r²SCAN+rVV10", "starting_structure": "a measured one from the Crystallography Open Database"}, "notes_on_the_results": {"notes": ["Sound, from the elastic constants by the DFT code's r²SCAN+rVV10: in a polycrystal 5.57 km/s lengthwise and 3.10 in shear, from a bulk modulus of 248 GPa, a shear modulus of 131 GPa and a density of 13.61 g/cm³. Its acoustic impedance is 75.8 MRayl.", "The three waves' speeds in km/s are 5.20, 3.51 and 3.51 along a. Over all directions they range from 2.56 to 5.89.", "Debye temperature: 415 K, from a mean speed of 3.42 km/s, which is over the single crystal's directions and weights the slowest waves most.", "Cahill's model gives 0.96 W/(m K) at 300 K for the conductivity that its lattice would have as a glass, which is roughly the least that it could have.", "In r²SCAN+rVV10 it is a metal, whose electrons carry and scatter heat, so Slack's estimate is left out."]}, "run_times": {"this_calculation": ["r²SCAN+rVV10 relaxation in a fixed cell for the elastic constants, 2 runs (4 atoms, 19×19×19 k-mesh, 1 step): 15 to 20 s each on 16 vCPUs (AMD EPYC)."]}}